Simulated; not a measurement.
{"material": "amorphous SiO₂/largely crystalline HfO₂ with an oxide layer of Ba, at 3.6×10¹⁴ cations/cm²", "family": "thinner and thicker dipole layers between amorphous silica and largely crystalline hafnia", "design": {"dopant": "Ba", "codopant": null, "share": 50, "cations": 4}, "added_cations_1e14_per_cm2": {"Ba": 3.63}, "method": "Learned potentials made this structure. NEP89 quenched the two films, and PET-MAD relaxed them, and then, with every mass set to 25 u, melted the middle of the stack at 5000 K, held it at 3200 K for 4.5 ps, cooled it to 1400 K in 9 ps and then to 100 K, and relaxed it. r²SCAN at 500 eV (PAW, Γ point, dipole correction) then relaxed it for up to 12 steps, towards 0.12 eV/Å. Atoms tagged 0 stayed where the potentials put them, and those tagged 2 moved as one body. The undoped stacks' and crystalline oxides' values were calculated beforehand in the DFT code, with the same PAW files. A threshold shift is the vacuum step of a blank, which is the same stack with a layer of HfO₂, less this stack's. The blank's layer has as many cations as this one. What HSE06 adds to the blank is taken from a blank with eight. No cell was tested for whether bonds still join the silica to the hafnia.", "check_against_measurements": "At this dose the method failed its check. With La, Al and Y, mean shifts from the blank were 0.165 V off, where predicting no shift gives 0.166, though the three came out in the measured order. From the stack with no layer, which wasn't the check's zero, they were 0.05 V off. The measured values were interpolated or scaled from other doses, and the other elements and quantities are unchecked at this one. No measured shift was compared for Ba.", "limits": "There is no silicon channel, gate metal or fixed charge, and the layer was put at the interface by hand. The potentials have no explicit long-range electrostatics. PET-MAD's energies favour large dipoles more than r²SCAN's do, so it probably exaggerates differences between layers. The slab's free faces can set its gap. The melt's height is fixed by an assumed volume for each oxide, which the added thickness mostly repeats.", "note": "This is one small glass. Its step scatters from glass to glass by 0.6 to 1.2 V, depending on the layer, so only the mean of many is a prediction. A state's shares are as the DFT code divides it among the atoms, and another division would give other shares.", "zero_of_the_shifts": "The blank only adds HfO₂ to HfO₂, which should shift nothing, yet its vacuum step lies 0.21 ± 0.05 V from that of the stack with no layer, for an unknown cause. So the zero of these shifts is unsure by about that much, and those from the blank were mostly more negative than the measured ones.", "threshold_shift_of_all_cells_V": {"mean": -0.871, "standard_error": 0.087, "cells": 127, "mean_from_the_stack_with_no_layer": -0.658}, "r2SCAN": {"vacuum_step_hafnia_less_silica_eV": -0.407, "slab_gap_eV": 4.172, "highest_filled_state_shares": {"O": 0.96, "Si": 0.0, "Hf": 0.04, "Ba": 0.0}, "lowest_empty_state_shares": {"O": 0.62, "Si": 0.08, "Hf": 0.07, "Ba": 0.23}, "threshold_shift_V": -1.91, "largest_force_left_eV_per_angstrom": 0.086, "dopants": {"Ba": {"effective_coordination_number": 5.19, "oxygen_bond_angstrom": 2.696, "share_of_its_oxygens_on_Si": 0.67, "share_of_its_oxygens_on_Hf": 0.61}}, "Si_O_Si_bridges": 44, "oxygens_on_one_Si": 8, "O_O_bonds": 0}, "structure_from_the_learned_potentials": {"cell_angstrom": [10.5, 10.5, 28.0], "elements": "O O Si O Si O O O O O Si Si O O O O O O O Si O O Si O O O O O Si O O O O Si O Si O Si O O Si O O O Si O O O Si O Si Si Si Si Si O O O O O O O O O Si Si Si Si O Si O Si Hf O O O Hf Hf O O O O O O Hf Hf O O O O O O O O O O O O O O O Hf Hf O O Hf Hf O O Hf Hf O O O Hf O O Hf Hf Hf O Hf O O O O O Hf O O Hf Hf O Hf O O O O Hf Hf O O Hf Hf O Ba O Ba Ba Ba O O", "tags": "00010011011110000011101100110101000001010110010010111111110011111000000011221221212122212111122122222211211112222122112211212112221121111212111211111111", "positions_angstrom": [[3.497, 2.172, 6.151], [4.709, 10.22, 8.478], [0.591, 2.062, 8.513], [7.457, 2.572, 9.222], [2.102, 1.363, 6.161], [1.678, 7.81, 5.053], [0.571, 1.995, 10.127], [3.635, 3.153, 11.574], [9.574, 1.588, 8.169], [8.584, 0.327, 10.306], [7.027, 4.064, 9.635], [9.49, 5.218, 11.396], [5.792, 4.186, 10.678], [1.025, 2.388, 5.496], [9.637, 4.157, 6.244], [4.038, 8.484, 5.705], [7.383, 0.137, 8.12], [5.687, 0.768, 6.311], [4.696, 7.489, 10.8], [4.276, 4.538, 11.072], [10.056, 6.329, 10.326], [10.448, 8.305, 8.786], [4.582, 1.018, 9.41], [8.271, 4.607, 10.495], [1.365, 6.654, 7.434], [8.922, 6.267, 7.864], [8.096, 8.145, 9.826], [2.331, 7.762, 9.723], [2.509, 8.99, 5.811], [9.343, 8.989, 12.0], [2.26, 10.498, 5.286], [3.134, 1.026, 10.148], [4.19, 7.248, 8.082], [8.236, 1.189, 8.988], [9.948, 6.637, 5.518], [6.011, 10.142, 7.452], [7.526, 5.428, 5.824], [3.766, 6.944, 9.6], [5.747, 3.474, 6.226], [6.01, 6.988, 13.194], [4.978, 2.168, 6.765], [9.142, 5.793, 12.821], [0.158, 4.025, 11.684], [4.911, 2.234, 8.408], [9.001, 5.64, 6.372], [6.74, 9.644, 11.783], [5.216, 6.1, 6.186], [1.629, 1.094, 7.709], [0.34, 2.414, 11.677], [0.963, 3.523, 7.873], [4.653, 7.077, 12.418], [9.294, 7.211, 9.178], [5.815, 0.496, 12.083], [3.188, 1.62, 11.676], [8.2, 9.377, 10.966], [3.564, 5.337, 9.838], [4.128, 5.487, 12.38], [1.701, 1.684, 12.321], [6.573, 4.87, 8.278], [2.074, 9.091, 7.364], [6.446, 1.502, 13.133], [5.693, 1.107, 10.568], [9.675, 1.765, 12.596], [4.14, 0.539, 12.456], [9.324, 1.616, 14.225], [6.244, 4.941, 6.672], [4.938, 7.596, 6.714], [1.471, 7.997, 8.359], [6.199, 8.6, 6.986], [1.042, 6.544, 5.834], [1.518, 5.007, 5.551], [0.704, 3.779, 6.27], [9.982, 0.272, 18.607], [4.696, 2.7, 18.743], [6.348, 6.467, 21.132], [9.848, 3.944, 20.942], [6.297, 3.951, 18.859], [8.097, 5.351, 21.424], [8.093, 9.231, 22.878], [8.599, 0.225, 14.626], [6.348, 3.942, 20.94], [7.702, 8.125, 17.752], [2.847, 6.466, 21.133], [2.119, 10.007, 14.569], [4.597, 5.352, 21.424], [1.096, 0.104, 21.41], [8.1, 6.792, 22.944], [0.053, 10.129, 16.856], [9.846, 1.223, 21.124], [5.324, 2.25, 15.851], [3.308, 10.031, 16.864], [0.27, 1.882, 14.956], [5.604, 9.881, 14.569], [4.595, 9.232, 22.882], [4.597, 6.791, 22.947], [8.047, 6.069, 15.452], [6.344, 9.195, 20.928], [4.595, 3.978, 22.893], [9.847, 6.469, 21.122], [4.595, 1.536, 22.938], [9.847, 9.198, 20.926], [6.348, 7.941, 22.514], [4.088, 6.438, 17.582], [4.61, 0.027, 19.216], [2.847, 9.192, 20.928], [7.963, 6.228, 17.382], [9.656, 3.853, 18.808], [2.43, 7.446, 18.097], [8.228, 2.707, 14.759], [1.096, 5.352, 21.423], [9.847, 7.939, 22.509], [1.098, 3.978, 22.895], [1.096, 1.535, 22.941], [4.396, 5.167, 19.302], [2.847, 7.941, 22.515], [2.846, 1.218, 21.122], [6.127, 5.325, 17.327], [4.515, 1.242, 17.419], [9.847, 2.685, 22.522], [6.346, 2.684, 22.52], [1.085, 4.607, 19.273], [3.893, 8.992, 14.92], [8.095, 3.978, 22.896], [3.032, 4.815, 17.054], [2.845, 3.942, 20.939], [8.101, 10.482, 19.3], [8.006, 5.265, 19.326], [4.595, 0.102, 21.408], [1.092, 6.79, 22.944], [6.346, 1.219, 21.126], [6.698, 0.998, 15.115], [2.802, 3.768, 18.655], [8.096, 1.536, 22.942], [1.473, 0.681, 16.061], [4.881, 8.06, 18.647], [6.271, 0.127, 17.079], [1.287, 10.296, 19.298], [1.095, 9.23, 22.88], [3.003, 9.127, 18.804], [8.097, 0.105, 21.409], [10.436, 2.106, 18.232], [7.832, 2.891, 18.376], [6.466, 9.371, 18.676], [2.847, 2.684, 22.518], [3.529, 8.043, 13.103], [6.111, 4.653, 14.534], [2.579, 2.021, 17.256], [7.991, 8.182, 14.074], [10.189, 4.681, 14.916], [1.325, 9.228, 12.098], [4.333, 7.316, 15.801], [9.692, 5.146, 17.327]]}, "structure_after_r2SCAN": {"cell_angstrom": [10.5, 10.5, 28.0], "elements": "O O Si O Si O O O O O Si Si O O O O O O O Si O O Si O O O O O Si O O O O Si O Si O Si O O Si O O O Si O O O Si O Si Si Si Si Si O O O O O O O O O Si Si Si Si O Si O Si Hf O O O Hf Hf O O O O O O Hf Hf O O O O O O O O O O O O O O O Hf Hf O O Hf Hf O O Hf Hf O O O Hf O O Hf Hf Hf O Hf O O O O O Hf O O Hf Hf O Hf O O O O Hf Hf O O Hf Hf O Ba O Ba Ba Ba O O", "tags": "00010011011110000011101100110101000001010110010010111111110011111000000011221221212122212111122122222211211112222122112211212112221121111212111211111111", "positions_angstrom": [[3.497, 2.172, 6.151], [4.709, 10.22, 8.478], [0.591, 2.062, 8.513], [7.469, 2.579, 9.213], [2.102, 1.363, 6.161], [1.678, 7.81, 5.053], [0.619, 1.943, 10.117], [3.676, 3.15, 11.539], [9.574, 1.588, 8.169], [8.609, 0.322, 10.293], [7.058, 4.073, 9.632], [9.572, 5.198, 11.348], [5.832, 4.199, 10.678], [1.025, 2.388, 5.496], [9.637, 4.157, 6.244], [4.038, 8.484, 5.705], [7.383, 0.137, 8.12], [5.687, 0.768, 6.311], [4.742, 7.464, 10.762], [4.309, 4.539, 11.055], [10.119, 6.292, 10.262], [10.448, 8.305, 8.786], [4.616, 1.013, 9.418], [8.315, 4.602, 10.485], [1.365, 6.654, 7.434], [8.922, 6.267, 7.864], [8.116, 8.121, 9.832], [2.339, 7.748, 9.717], [2.509, 8.99, 5.811], [9.413, 8.976, 11.963], [2.26, 10.498, 5.286], [3.177, 1.003, 10.164], [4.19, 7.248, 8.082], [8.236, 1.189, 8.988], [9.948, 6.637, 5.518], [6.011, 10.142, 7.452], [7.526, 5.428, 5.824], [3.772, 6.931, 9.594], [5.747, 3.474, 6.226], [6.157, 6.909, 13.06], [4.978, 2.168, 6.765], [9.294, 5.793, 12.777], [0.233, 3.999, 11.614], [4.911, 2.234, 8.408], [9.001, 5.64, 6.372], [6.794, 9.632, 11.766], [5.216, 6.1, 6.186], [1.629, 1.094, 7.709], [0.419, 2.388, 11.657], [0.963, 3.523, 7.873], [4.755, 7.042, 12.378], [9.31, 7.202, 9.175], [5.893, 0.489, 12.084], [3.262, 1.617, 11.68], [8.247, 9.366, 10.957], [3.576, 5.322, 9.823], [4.162, 5.48, 12.363], [1.777, 1.686, 12.32], [6.573, 4.87, 8.278], [2.074, 9.091, 7.364], [6.564, 1.506, 13.103], [5.746, 1.09, 10.556], [9.78, 1.747, 12.596], [4.226, 0.563, 12.467], [9.499, 1.559, 14.233], [6.244, 4.941, 6.672], [4.938, 7.596, 6.714], [1.471, 7.997, 8.359], [6.199, 8.6, 6.986], [1.042, 6.544, 5.834], [1.518, 5.007, 5.551], [0.704, 3.779, 6.27], [10.221, 0.044, 18.54], [4.965, 2.518, 18.709], [6.616, 6.252, 21.027], [10.116, 3.729, 20.838], [6.571, 3.764, 18.75], [8.365, 5.136, 21.32], [8.361, 9.015, 22.773], [8.78, 0.153, 14.584], [6.616, 3.727, 20.836], [7.951, 7.948, 17.651], [3.115, 6.251, 21.029], [2.274, 9.945, 14.54], [4.865, 5.137, 21.319], [1.364, -0.111, 21.305], [8.368, 6.576, 22.84], [0.262, 9.936, 16.771], [10.114, 1.008, 21.019], [5.56, 2.164, 15.857], [3.508, 9.904, 16.794], [0.453, 1.798, 14.944], [5.737, 9.84, 14.45], [4.863, 9.016, 22.777], [4.865, 6.576, 22.843], [8.305, 5.945, 15.365], [6.612, 8.98, 20.824], [4.863, 3.762, 22.789], [10.115, 6.254, 21.018], [4.863, 1.321, 22.834], [10.115, 8.982, 20.822], [6.616, 7.726, 22.41], [4.362, 6.281, 17.465], [4.863, -0.159, 19.12], [3.115, 8.977, 20.823], [8.229, 6.049, 17.292], [9.932, 3.65, 18.692], [2.687, 7.274, 17.952], [8.406, 2.638, 14.765], [1.364, 5.137, 21.318], [10.115, 7.724, 22.405], [1.366, 3.763, 22.79], [1.364, 1.32, 22.836], [4.667, 5.006, 19.188], [3.115, 7.726, 22.41], [3.114, 1.003, 21.018], [6.399, 5.155, 17.212], [4.744, 1.089, 17.38], [10.115, 2.47, 22.418], [6.614, 2.469, 22.416], [1.348, 4.406, 19.16], [4.071, 8.92, 14.902], [8.364, 3.762, 22.792], [3.311, 4.658, 16.945], [3.113, 3.727, 20.834], [8.336, 10.286, 19.2], [8.28, 5.06, 19.215], [4.863, -0.113, 21.304], [1.36, 6.575, 22.84], [6.614, 1.004, 21.022], [6.878, 0.909, 15.072], [3.088, 3.62, 18.56], [8.364, 1.32, 22.838], [1.654, 0.585, 16.061], [5.13, 7.883, 18.554], [6.481, -0.056, 16.962], [1.549, 10.091, 19.189], [1.363, 9.015, 22.776], [3.254, 8.932, 18.717], [8.364, -0.11, 21.304], [10.684, 1.874, 18.121], [8.088, 2.694, 18.271], [6.714, 9.189, 18.569], [3.115, 2.469, 22.414], [3.652, 8.009, 13.087], [6.357, 4.534, 14.439], [2.831, 1.894, 17.228], [8.099, 8.088, 14.044], [10.476, 4.647, 14.811], [1.409, 9.241, 12.154], [4.607, 7.223, 15.703], [9.952, 4.95, 17.212]]}, "run_times": ["melt and quench of 2 cells with the learned potential PET-MAD, 64 runs (152 atoms): 2,449 to 5,325 s each on 4 vCPUs (AMD EPYC, Intel Xeon).", "r²SCAN relaxation, 127 runs (152 atoms): 85 to 1,193 s each on 16 vCPUs (AMD EPYC, Intel Xeon).", "HSE06 single point, 4 runs (152 atoms): 328 to 542 s each on 16 vCPUs (AMD EPYC)."]}